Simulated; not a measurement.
{"formula": "Ti5MnGa2", "space_group": "I4/mmm", "property": "orbital make-up of the electronic states", "method": {"name": "r²SCAN, with Löwdin's projections of the states", "program": "our DFT code", "known_error": "In our tests on 61 crystals, our DFT code and VASP agreed within 0.05 eV on a centre and 1 point on a share nine times in ten, but another choice of orbitals often changes a share by 10 to 60% of itself, and typically moves a centre by 0.1 eV, or by 0.3 for an early metal's d and 0.7 for a metal's p."}, "notes": ["Our DFT code projects the states on free atoms' orbitals, made orthogonal by Löwdin's method, and our own script averages over energy, so counts and shares are approximate.", "A shell's centre is the mean energy of the middle 80% of its filled states, over all its element's atoms, and its marks are the means around their 10% and 90% points. Its count includes its share of the bonds, so a formally empty shell has one too.", "Energies are from the Fermi level, and states are counted down to −12 eV, or −17 for Ti 3d, Ga 4s and Ga 4p. A shell may have gaps between its marks, so its centre is a mean and needn't be a level. Weight in a distant band can pull a mark far out, and the centre too.", "Densities of states are of both spins, and are converged to about 5%, except beside narrow peaks and in dips. Those at the Fermi level are averaged over about 0.1 eV, so beside a steep edge they take in its tail.", "The rest of the states lies in shells that aren't named, such as most elements' outer s, or in no orbital, as between the atoms. Most metals' empty p shells aren't projected on, so their neighbours' counts and shares take in part of that weight.", "The remaining notes are on the crystal's structure and ground state.", "r²SCAN can give a metal moments that are too large, or that the real one lacks, and can choose the wrong order."], "values": {"filled_shells": {"Ti 3d": {"electrons_per_atom": 2.9, "centre_eV": -1.55, "lower_mark_eV": -3.6, "upper_mark_eV": -0.4}, "Mn 3d": {"electrons_per_atom": 5.8, "centre_eV": -1.86, "lower_mark_eV": -2.8, "upper_mark_eV": -0.6}, "Ga 4s": {"electrons_per_atom": 1.2, "centre_eV": -6.89, "lower_mark_eV": -8.8, "upper_mark_eV": -3.6}, "Ga 4p": {"electrons_per_atom": 2.6, "centre_eV": -2.78, "lower_mark_eV": -6.1, "upper_mark_eV": -0.8}}, "states_at_the_fermi_level_per_eV_per_atom": 0.49, "mean_states_per_eV_per_atom_in_ranges_from_the_fermi_level": {"−1.5 to 0 eV": 1.02, "−0.3 to 0 eV": 0.62, "0 to 0.3 eV": 0.73, "0 to 1.5 eV": 1.04}, "shares_at_the_fermi_level_percent": {"Ti 3d": 76, "Mn 3d": 14, "Ga 4p": 6, "the rest": 4}, "states_at_the_fermi_level_per_eV_per_atom_of_its_element": {"Ti 3d": 0.59, "Mn 3d": 0.54, "Ga 4s": 0.007, "Ga 4p": 0.12}}, "structure": {"cell": {"a": 4.525, "c": 12.116}, "sites": [["Ti", "2a", 0, 0, 0], ["Ti", "8g", 0, 0.5, 0.1216], ["Mn", "2b", 0, 0, 0.5], ["Ga", "4e", 0, 0, 0.2486]], "relaxed_in": "r²SCAN", "starting_structure": "a calculated one from the Alexandria database"}, "ground_state": {"method": "r²SCAN", "program": "our DFT code", "energy_above_hull_meV_per_atom": 93, "magnetic_order": "ferrimagnetic"}, "notes_on_the_results": {"notes": ["Within 1.5 eV of the Fermi level the density of states, per eV and atom and averaged over about 0.1 eV, is highest (1.37) at +1.00 eV. Within 1.5 eV of the Fermi level it is lowest (0.49) at the Fermi level."]}, "run_times": {"this_property": ["Our DFT code, r²SCAN single point with density of states (8 atoms, 9×9×9 k-mesh, 16×16×16 k-mesh for the density of states, spin-polarised): 28 s on 16 vCPUs (AMD EPYC)."]}}